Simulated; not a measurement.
{"conductor": "Al (fcc)", "space_group": "Fm-3m (225)", "shape": "a free-standing wire along [100]", "atoms_in_the_bare_cut's_repeat": "Al88", "nominal_diameter_nm_at_r²SCAN's_lattice": 2.11, "series": ["The wires of Al (fcc) along [100]"], "about": "The ballistic conductance counts the channels that are open along the current, with the atoms at rest. It's the most that this perfect periodic structure could pass, with ideal contacts, and isn't a resistivity: a real line conducts far less once it's longer than a mean free path, and roughness can scatter its surface's states most.", "method": "Plane-wave PAW DFT in VASP, in r²SCAN, PBEsol and RPBE, at 450 eV, with the datasets Al, about 11 Å of vacuum and no dipole correction. The structure is r²SCAN's, and in PBEsol and RPBE it's scaled evenly to that method's own bulk volume, without being relaxed again. The self-consistent run, which gives the work function, has a Gaussian smearing of 0.06 eV, and k-points that span 60 Å or more. In its fixed potential we took the bands and their slopes at 48 k-points in r²SCAN, on a mesh that is 3 times as fine near the Fermi level. Our own script then continued each level linearly across its cell of that mesh, found the chemical potential at 300 K, and averaged the number of open channels over the electrons' energies. The bulk's values are calculated likewise, along the same direction. The nominal diameter and cross-section are those of a cylinder that holds the conductor's atoms at the bulk's mean volume for an atom. The excess energy is at 0 K, over as much of the bulk crystal as its atoms make. 1 fΩ m² is 10⁻¹⁵ Ω m², and one quantum is 77.5 µS.", "structure_found_by": "Of the round cuts of about this diameter through the crystal, we took the one that breaks the fewest bonds for its girth, by a count of bonds and not by DFT. It keeps r²SCAN's bulk lattice along its axis, in the shortest repeat. PBEsol relaxed all its atoms, both as cut and from a shaken start with no symmetry. The shaken one ended no lower, to within 21 meV, so r²SCAN then relaxed the other. Longer repeats and other packings weren't searched, so it needn't be the lowest form, and a real wire might reconstruct or break up. r²SCAN's relaxation has 0.1 eV of smearing, and k-points that span 40 Å or more. With those it also tried a start with parallel moments and one with mixed signs. No moment of 0.1 μB stayed that lowers the cell by 3 meV, so the final runs start with no spin.", "tests": "Our sums gave free electrons' exact conductance within 1% in one, two and three dimensions, but they can miscount at a node or a small gap, usually upwards, unless the mesh there is very fine. Several metals' bulk conductances are within about 1% of those that a second code, our DFT code, gave by another method, and CoSi's and CuAl2's within 3%. A finer mesh moved most tested bulks' by at most about 1%. In six wires, of Cu, Ru, Mo, NiAl, CoSi and NbAs, a cutoff of 600 eV, 5 Å more vacuum or denser k-points in the self-consistent run moved r²SCAN's conductance by at most 1.3%, its excess energy by 0.2% and its work function by 0.09 eV (2%). Two other settings matter more. ", "lab_check": "The conductance hasn't been checked against measurements. The work functions missed our check, on 24 clean faces of ten elements, in films of 1.5 nm or more, against Derry, Kern and Worth's recommended values (as arXiv:1902.07811 quotes them). On average r²SCAN's were 0.28 eV (5.9%) off, PBEsol's 0.20 eV (4.2%) and RPBE's 0.41 eV (8.7%), mostly too low, where our mark was 5%. Their changes between faces were 38 to 43% off, against a mark of 35%, though about 89% had the right sign.", "results": {"r²SCAN": {"ballistic_conductance_along": {"[100]": {"in_quanta_of_2e2_over_h": 50.0, "per_area_of_the_cross_section_per_fOhm_m2": 1.11, "the_bulk's_per_fOhm_m2": 1.48, "over_the_bulk's": 0.749, "quanta_with_the_chemical_potential_shifted_by_eV": {"-0.2": 47.3, "-0.1": 49.6, "+0.1": 47.2, "+0.2": 44.8}, "conductivity_over_the_bulk's_if_all_states_had_one_lifetime": 0.591}}, "density_of_states_at_the_chemical_potential_per_eV_and_atom_of_the_conductor": 0.381, "the_bulk's_density_of_states": 0.375, "work_function_eV": 4.29, "excess_energy_eV_per_atom": 0.22, "excess_energy_per_nominal_surface_J_m2": 1.17}, "PBEsol": {"lengths_scaled_by": 1.0072, "ballistic_conductance_along": {"[100]": {"in_quanta_of_2e2_over_h": 50.2, "per_area_of_the_cross_section_per_fOhm_m2": 1.1, "the_bulk's_per_fOhm_m2": 1.55, "over_the_bulk's": 0.708, "quanta_with_the_chemical_potential_shifted_by_eV": {"-0.2": 49.1, "-0.1": 53.4, "+0.1": 48.2, "+0.2": 47.4}, "conductivity_over_the_bulk's_if_all_states_had_one_lifetime": 0.584}}, "density_of_states_at_the_chemical_potential_per_eV_and_atom_of_the_conductor": 0.387, "the_bulk's_density_of_states": 0.405, "work_function_eV": 4.25, "excess_energy_eV_per_atom": 0.226, "excess_energy_per_nominal_surface_J_m2": 1.19}, "RPBE": {"lengths_scaled_by": 1.0187, "ballistic_conductance_along": {"[100]": {"in_quanta_of_2e2_over_h": 49.7, "per_area_of_the_cross_section_per_fOhm_m2": 1.06, "the_bulk's_per_fOhm_m2": 1.53, "over_the_bulk's": 0.694, "quanta_with_the_chemical_potential_shifted_by_eV": {"-0.2": 47.9, "-0.1": 53.2, "+0.1": 47.5, "+0.2": 46.9}, "conductivity_over_the_bulk's_if_all_states_had_one_lifetime": 0.569}}, "density_of_states_at_the_chemical_potential_per_eV_and_atom_of_the_conductor": 0.386, "the_bulk's_density_of_states": 0.411, "work_function_eV": 4.15, "excess_energy_eV_per_atom": 0.182, "excess_energy_per_nominal_surface_J_m2": 0.93}}, "agreement_on_the_conductance_per_area": {"[100]": {"range_across_methods_as_percent_of_their_mean": 4, "it_is": "below the bulk's in every method"}}, "inside_the_wire": {"about": "In r²SCAN. The shares of the conductance along [100] weigh each state by its projections on the atoms' spheres, which favour d orbitals.", "a_bond_joins_atoms_of_the_ideal_cut_within_A": 3.38, "percent_of_the_bulk's_bonds_lost": 13, "mean_change_in_a_bond's_length_percent": -0.3, "widest_distance_across_between_nuclei_A": 20.2, "percent_of_atoms_that_lost_a_bond": 41, "percent_of_the_conductance_on_those": 44}, "structure_in_r²SCAN": {"repeat_A": [[3.9884, 0.0, 0.0]], "currents'_directions": {"[100]": [1.0, 0.0, 0.0]}, "atoms_A": [["Al", 0.0, 6.479, 13.64], ["Al", 1.994, 7.875, 15.036], ["Al", 1.994, 7.875, 12.244], ["Al", 0.0, 9.271, 13.64], ["Al", 1.994, 5.07, 15.051], ["Al", 1.994, 5.07, 12.229], ["Al", 0.0, 6.463, 16.445], ["Al", 0.0, 6.463, 10.835], ["Al", 0.0, 9.287, 16.445], ["Al", 0.0, 9.287, 10.835], ["Al", 1.994, 10.68, 15.051], ["Al", 1.994, 10.68, 12.229], ["Al", 0.0, 3.67, 13.64], ["Al", 1.994, 7.875, 17.844], ["Al", 1.994, 7.875, 9.435], ["Al", 0.0, 12.08, 13.64], ["Al", 0.0, 3.647, 16.492], ["Al", 1.994, 5.023, 17.868], ["Al", 0.0, 3.647, 10.788], ["Al", 1.994, 5.023, 9.412], ["Al", 1.994, 10.727, 17.868], ["Al", 0.0, 12.103, 16.492], ["Al", 1.994, 10.727, 9.412], ["Al", 1.994, 2.276, 15.086], ["Al", 0.0, 12.103, 10.788], ["Al", 1.994, 2.276, 12.194], ["Al", 0.0, 6.429, 19.239], ["Al", 0.0, 9.321, 19.239], ["Al", 0.0, 6.429, 8.041], ["Al", 0.0, 9.321, 8.041], ["Al", 1.994, 13.474, 15.086], ["Al", 1.994, 13.474, 12.194], ["Al", 0.0, 0.941, 13.64], ["Al", 1.994, 2.209, 17.926], ["Al", 0.0, 3.589, 19.305], ["Al", 1.994, 2.209, 9.354], ["Al", 0.0, 3.589, 7.974], ["Al", 1.994, 7.875, 20.573], ["Al", 1.994, 7.875, 6.706], ["Al", 0.0, 12.161, 19.305], ["Al", 0.0, 0.88, 16.516], ["Al", 1.994, 13.541, 17.926], ["Al", 0.0, 0.88, 10.764], ["Al", 0.0, 12.161, 7.974], ["Al", 1.994, 4.999, 20.634], ["Al", 1.994, 13.541, 9.354], ["Al", 0.0, 14.809, 13.64], ["Al", 1.994, 4.999, 6.645], ["Al", 1.994, 10.751, 20.634], ["Al", 1.994, 10.751, 6.645], ["Al", 0.0, 14.87, 16.516], ["Al", 0.0, 14.87, 10.764], ["Al", 1.994, -0.481, 15.037], ["Al", 1.994, -0.481, 12.243], ["Al", 0.0, 6.478, 21.996], ["Al", 0.0, 9.272, 21.996], ["Al", 0.0, 6.478, 5.284], ["Al", 0.0, 0.757, 19.351], ["Al", 1.994, 2.164, 20.757], ["Al", 0.0, 9.272, 5.284], ["Al", 0.0, 0.757, 7.929], ["Al", 1.994, 16.231, 15.037], ["Al", 1.994, 2.164, 6.523], ["Al", 1.994, 16.231, 12.243], ["Al", 1.994, -0.646, 17.868], ["Al", 1.994, 13.586, 20.757], ["Al", 0.0, 3.647, 22.16], ["Al", 1.994, -0.646, 9.411], ["Al", 0.0, 14.993, 19.351], ["Al", 1.994, 13.586, 6.523], ["Al", 0.0, 14.993, 7.929], ["Al", 0.0, 3.647, 5.12], ["Al", 0.0, 12.103, 22.16], ["Al", 0.0, -1.805, 13.64], ["Al", 0.0, 12.103, 5.12], ["Al", 1.994, 16.396, 17.869], ["Al", 1.994, 7.875, 23.319], ["Al", 1.994, 16.396, 9.411], ["Al", 0.0, -1.851, 16.381], ["Al", 0.0, -1.851, 10.899], ["Al", 1.994, 7.875, 3.961], ["Al", 1.994, 5.133, 23.366], ["Al", 0.0, 17.555, 13.64], ["Al", 1.994, 10.616, 23.366], ["Al", 1.994, 5.134, 3.914], ["Al", 1.994, 10.617, 3.914], ["Al", 0.0, 17.601, 16.381], ["Al", 0.0, 17.601, 10.899]]}, "run_times": ["r²SCAN relaxation of a bulk crystal, in VASP, 2 runs (1 atoms): 12 to 28 s each on 16 vCPUs (AMD EPYC).", "r²SCAN bands of a bulk crystal, in VASP (1 atoms): 173 s on 16 vCPUs (AMD EPYC).", "PBEsol relaxation of a bulk crystal, in VASP, 2 runs (1 atoms): 6 to 7 s each on 16 vCPUs (AMD EPYC).", "PBEsol bands of a bulk crystal, in VASP (1 atoms): 65 s on 16 vCPUs (AMD EPYC).", "RPBE relaxation of a bulk crystal, in VASP, 2 runs (1 atoms): 6 to 8 s each on 16 vCPUs (AMD EPYC).", "RPBE bands of a bulk crystal, in VASP (1 atoms): 56 s on 16 vCPUs (AMD EPYC).", "PBEsol relaxation of a wire, in VASP, 2 runs (88 atoms): 1,840 to 2,058 s each on 32 vCPUs (AMD EPYC, Intel Xeon).", "r²SCAN relaxation of a wire, in VASP (88 atoms): 4,078 s on 32 vCPUs (AMD EPYC).", "r²SCAN single point of a wire, in VASP, 2 runs (88 atoms): 3,754 to 6,182 s each on 32 vCPUs (AMD EPYC).", "r²SCAN bands of a wire, in VASP (88 atoms): 15,136 s on 32 vCPUs (AMD EPYC).", "r²SCAN single point of a bulk crystal, in VASP (1 atoms): 42 s on 16 vCPUs (AMD EPYC).", "PBEsol bands of a wire, in VASP (88 atoms): 6,726 s on 32 vCPUs (Intel Xeon).", "PBEsol single point of a bulk crystal, in VASP (1 atoms): 12 s on 16 vCPUs (AMD EPYC).", "RPBE bands of a wire, in VASP (88 atoms): 6,279 s on 32 vCPUs (Intel Xeon).", "RPBE single point of a bulk crystal, in VASP (1 atoms): 36 s on 16 vCPUs (Intel Xeon)."]}